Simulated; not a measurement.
{"material": "Hf₂Cu on c-BN(001)", "family": "contacts to nitride semiconductors", "design": {"semiconductor": "c-BN", "face": "(001)", "contact": "Hf2Cu"}, "name": "Hf₂Cu on c-BN(001)", "semiconductor": "c-BN", "semiconductor_face": "(001)", "contact": "Hf2Cu", "contact_structure": "relaxed from COD 1524980", "contact_space_group": "I4/mmm", "spin": "none, so any magnetic order is left out", "terminating_element": null, "segregated_element": null, "method": "Periodic cells of alternating semiconductor and contact, each with two interfaces and its own orientation of the contact, which takes the strain. The learned potential PET-MAD chose each cell's endings and arrangement. Our DFT code then relaxed all but the semiconductor's middle in r²SCAN (PAW, 480 eV). A barrier joins r²SCAN's Fermi level to the bulk's HSE06 band edges through the electrostatic potential in that middle, with spin–orbit coupling in the valence edge. It and the interface energy are means of the cell's two interfaces. The interface energy is against the bulk semiconductor and the strained contact, whose strain energy is the learned potential's, at the chemical potentials given, which are in the middle of any range that is left free, and against the pure element for any added atoms. That with no reservoir has each cell at the potentials that favour it least, of those that the two crystals allow. A relaxation has settled once its forces are under 0.12 eV/Å and the next step promises under 0.03 eV, or once they are under 0.35 eV/Å and two steps have gained under 0.03 eV.", "check_against_measurements": {"summary": "This method failed its comparison with measurements on such contacts. Against published electron barriers of 13 contacts on GaN and AlN, it was 1.16 eV off (root mean square), though studies of n-type and p-type layers differ by more than that among themselves. Within one study, the difference between two contacts was 1.00 eV off, which is worse than the 0.42 eV of predicting none. AlGaN₂, BN, most compounds and interface energies are unchecked. That comparison came before the search was made to favour stoichiometric faces, and a rerun of most of its cases was still worse than predicting none. The calculated gaps of GaN and AlN are 3.15 and 5.61 eV, against a measured 3.43 (Liu et al., MRS Proceedings) and 6.02 (Physical Review B 82, 075208, 2010). So these values are this method's, and aren't known to be a real contact's.", "properties": {}}, "notes": ["with one cell, the barrier is that of the arrangement found, and another search could give a different one", "every interface is clean and at 0 K; the search lets the outer 3 to 4 Å of each crystal mix, which for a reactive metal can take up most or all of the contact, as that may be only 11 Å thick", "the search is short and can miss the lowest arrangement, and the barriers have no image lowering or band bending", "the k-mesh is shifted to leave out the zone's centre, so states at a band's very edge aren't sampled; a negative barrier means that the Fermi level lies in the band, and its size is rough", "VASP supplied the band edges' small steps from the k-mesh to the true extrema, and the spin–orbit shift", "in choosing the cells, any more or less N than a stoichiometric face has was priced at whichever end of the semiconductor's range of chemical potentials favours it least"], "caution": "Some of these results are doubtful; see the notes after them.", "electron_barrier_eV": 2.86, "hole_barrier_eV": 2.93, "hse06_band_gap_eV": 5.78, "interface_energy_J_per_m2": 2.39, "interface_energy_with_no_reservoir_J_per_m2": 2.59, "values_are": "means over the cells", "cells_without_a_result": 0, "barrier_standard_error_eV": 0.27, "barrier_standard_error_is": "from the 0.27 eV by which such a contact's cells usually scatter", "chemical_potentials_against_the_elements_eV": {"B": -1.32, "N": -1.32, "Hf": -0.12, "Cu": -0.23}, "cells": [{"contact_face": "(001)", "contact_strains_percent": [2.3, 2.3], "area_angstrom2": 52.2, "formula": "B74Cu15Hf30N75", "electron_barrier_eV": 2.86, "hole_barrier_eV": 2.93, "interface_energy_J_per_m2": 2.39, "rough_electron_barriers_at_the_semiconductors_upper_and_lower_faces_from_the_field_in_its_middle_eV": [2.8, 2.92], "k_mesh": [4, 4, 1], "largest_force_eV_per_angstrom": 0.33, "relaxation_settled": false, "thickest_mixed_layer_angstrom": 0.0, "contact_atoms": 45, "contact_atoms_over_3.6_angstrom_from_the_semiconductors": 27, "structure_from_the_learned_potential": {"lattice_angstrom": [[5.11, 5.11, 0.0], [-5.11, 5.11, 0.0], [4.614, -0.017, 33.42]], "species": ["Cu", "Cu", "Cu", "Cu", "Cu", "Hf", "Hf", "Hf", "Hf", "Hf", "N", "B", "N", "N", "N", "N", "N", "B", "B", "B", "B", "B", "B", "B", "B", "N", "N", "N", "N", "N", "N", "N", "N", "B", "B", "B", "B", "B", "B", "B", "B", "N", "N", "N", "N", "N", "N", "N", "N", "B", "B", "B", "B", "B", "B", "B", "B", "N", "N", "N", "N", "N", "N", "N", "N", "B", "B", "B", "B", "B", "B", "B", "B", "N", "N", "N", "N", "N", "N", "N", "N", "B", "B", "B", "B", "B", "B", "B", "B", "N", "N", "N", "N", "N", "N", "N", "N", "B", "B", "B", "B", "B", "B", "B", "B", "N", "N", "N", "N", "N", "N", "N", "N", "B", "B", "B", "B", "B", "B", "B", "B", "N", "N", "N", "N", "N", "N", "N", "N", "B", "B", "B", "B", "B", "B", "B", "B", "N", "N", "N", "N", "N", "N", "N", "N", "B", "B", "B", "B", "B", "B", "B", "B", "N", "N", "N", "N", "B", "N", "Hf", "Hf", "Hf", "Hf", "Hf", "Cu", "Cu", "Cu", "Cu", "Cu", "Hf", "Hf", "Hf", "Hf", "Hf", "Hf", "Hf", "Hf", "Hf", "Hf", "Cu", "Cu", "Cu", "Cu", "Cu", "Hf", "Hf", "Hf", "Hf", "Hf", "Hf", "Hf", "Hf", "Hf", "Hf"], "cartesian_positions_angstrom": [[1.049, 7.798, -11.501], [-3.201, 5.95, -11.351], [0.194, 4.657, -11.343], [2.947, 3.675, -11.292], [-0.706, 1.8, -11.162], [-2.002, 3.912, -9.842], [2.172, 5.869, -9.782], [-1.06, 6.698, -9.726], [0.049, 9.717, -9.685], [1.154, 2.74, -9.35], [-0.089, 7.892, -8.521], [-0.958, 1.784, -8.524], [-2.364, 2.432, -8.484], [-1.295, 5.142, -8.208], [1.294, 4.972, -8.163], [-3.812, 5.184, -8.15], [3.872, 5.372, -8.091], [-0.004, 5.071, -7.356], [-2.555, 5.161, -7.323], [2.546, 5.1, -7.262], [-5.054, 5.149, -7.206], [-0.022, 7.714, -7.15], [0.246, 2.488, -7.162], [2.176, 2.536, -7.136], [-2.531, 2.539, -7.075], [-0.001, 6.403, -6.379], [2.566, 3.823, -6.344], [-0.019, 3.822, -6.349], [-2.565, 3.831, -6.342], [-2.558, 6.395, -6.322], [0.002, 8.959, -6.311], [2.533, 6.384, -6.295], [0.039, 1.26, -6.243], [-1.284, 6.398, -5.434], [-1.262, 3.826, -5.422], [3.823, 3.828, -5.406], [1.257, 3.853, -5.414], [1.256, 6.387, -5.399], [-3.829, 3.834, -5.385], [-1.264, 1.27, -5.371], [-3.815, 6.375, -5.36], [-1.279, 5.11, -4.541], [-1.282, 7.663, -4.526], [1.26, 5.116, -4.512], [-1.285, 2.56, -4.515], [3.826, 5.099, -4.507], [1.265, 7.661, -4.514], [1.283, 2.57, -4.511], [-3.818, 5.097, -4.491], [5.108, 5.107, -3.6], [-0.003, 2.556, -3.607], [-2.56, 2.554, -3.607], [-2.544, 5.11, -3.602], [2.556, 2.557, -3.605], [2.552, 5.112, -3.607], [-0.013, 5.114, -3.61], [-0.01, 7.664, -3.607], [0.0, 1.278, -2.71], [0.0, 3.832, -2.71], [-2.555, 3.832, -2.71], [-2.555, 6.387, -2.71], [2.555, 3.832, -2.71], [2.555, 6.387, -2.71], [0.0, 6.387, -2.71], [0.0, 8.942, -2.71], [-3.832, 3.832, -1.807], [1.278, 1.278, -1.807], [3.832, 6.387, -1.807], [-1.278, 3.832, -1.807], [-1.278, 6.387, -1.807], [3.832, 3.832, -1.807], [1.278, 3.832, -1.807], [1.278, 6.387, -1.807], [-3.832, 5.11, -0.903], [1.278, 2.555, -0.903], [-1.278, 2.555, -0.903], [-1.278, 5.11, -0.903], [-1.278, 7.665, -0.903], [3.832, 5.11, -0.903], [1.278, 5.11, -0.903], [1.278, 7.665, -0.903], [-2.555, 2.555, 0.0], [-2.555, 5.11, 0.0], [5.11, 5.11, 0.0], [0.0, 2.555, 0.0], [0.0, 5.11, 0.0], [0.0, 7.665, 0.0], [2.555, 2.555, 0.0], [2.555, 5.11, 0.0], [-2.555, 3.832, 0.903], [-2.555, 6.387, 0.903], [0.0, 1.278, 0.903], [0.0, 3.832, 0.903], [0.0, 6.387, 0.903], [0.0, 8.942, 0.903], [2.555, 3.832, 0.903], [2.555, 6.387, 0.903], [3.832, 6.387, 1.807], [-1.278, 3.832, 1.807], [-3.832, 3.832, 1.807], [1.278, 1.278, 1.807], [1.278, 3.832, 1.807], [1.278, 6.387, 1.807], [-1.278, 6.387, 1.807], [3.832, 3.832, 1.807], [-1.278, 2.555, 2.71], [-1.278, 5.11, 2.71], [-3.832, 5.11, 2.71], [1.278, 2.555, 2.71], [1.278, 5.11, 2.71], [1.278, 7.665, 2.71], [-1.278, 7.665, 2.71], [3.832, 5.11, 2.71], [5.113, 5.112, 3.596], [-0.004, 2.551, 3.609], [2.557, 7.658, 3.6], [-2.554, 5.102, 3.605], [2.554, 2.554, 3.601], [2.554, 5.109, 3.601], [-0.001, 5.098, 3.598], [0.007, 7.662, 3.601], [2.554, 3.836, 4.501], [0.022, 8.959, 4.5], [0.016, 6.369, 4.504], [-2.559, 6.38, 4.511], [0.007, 3.826, 4.517], [-2.548, 3.817, 4.512], [2.564, 6.385, 4.511], [0.0, 1.268, 4.523], [-1.256, 8.952, 5.355], [-1.266, 6.389, 5.369], [1.275, 3.822, 5.404], [-1.277, 3.81, 5.397], [1.292, 6.372, 5.4], [1.278, 1.286, 5.416], [-3.817, 3.84, 5.405], [3.828, 6.373, 5.422], [-1.251, 7.692, 6.22], [-1.278, 5.073, 6.3], [1.284, 2.547, 6.314], [1.261, 7.661, 6.306], [3.826, 5.1, 6.322], [1.284, 5.116, 6.35], [-1.295, 2.547, 6.353], [-3.804, 5.099, 6.375], [2.57, 4.725, 7.101], [2.515, 7.623, 7.119], [2.612, 2.743, 7.12], [-2.506, 5.335, 7.13], [-0.05, 7.691, 7.206], [-0.007, 5.086, 7.25], [5.075, 5.098, 7.318], [0.04, 2.545, 7.313], [-0.306, 6.398, 8.088], [0.058, 3.821, 8.14], [-0.103, 8.927, 8.154], [0.023, 1.259, 8.174], [-1.9, 6.499, 8.317], [2.378, 7.489, 8.485], [2.634, 3.738, 9.327], [-3.639, 5.714, 9.645], [0.696, 7.751, 9.678], [-1.347, 1.737, 9.75], [-0.518, 4.879, 9.778], [1.71, 5.547, 11.207], [-1.611, 7.039, 11.252], [0.789, 2.795, 11.266], [4.497, 4.616, 11.307], [-2.501, 3.782, 11.374], [-1.469, 1.691, 12.954], [2.609, 3.737, 13.049], [-3.545, 5.788, 12.924], [0.558, 7.77, 12.936], [-0.437, 4.781, 12.974], [-2.508, 3.739, 14.99], [1.59, 5.812, 15.045], [0.549, 2.699, 15.034], [4.676, 4.746, 15.021], [-1.475, 6.779, 15.048], [-3.545, 5.755, 16.71], [0.598, 7.856, 16.748], [-0.45, 4.713, 16.683], [-1.47, 1.711, 16.688], [2.588, 3.75, 16.606], [-2.476, 3.725, 18.343], [1.587, 5.753, 18.35], [0.574, 2.714, 18.381], [4.639, 4.776, 18.347], [-1.484, 6.812, 18.302], [-3.463, 5.783, 20.388], [0.545, 7.828, 20.352], [-0.485, 4.779, 20.421], [-1.493, 1.665, 20.432], [2.63, 3.731, 20.423]]}, "structure_relaxed_in_r2scan": {"lattice_angstrom": [[5.11, 5.11, 0.0], [-5.11, 5.11, 0.0], [4.517, -0.231, 33.559]], "species": ["Cu", "Cu", "Cu", "Cu", "Cu", "Hf", "Hf", "Hf", "Hf", "Hf", "N", "B", "N", "N", "N", "N", "N", "B", "B", "B", "B", "B", "B", "B", "B", "N", "N", "N", "N", "N", "N", "N", "N", "B", "B", "B", "B", "B", "B", "B", "B", "N", "N", "N", "N", "N", "N", "N", "N", "B", "B", "B", "B", "B", "B", "B", "B", "N", "N", "N", "N", "N", "N", "N", "N", "B", "B", "B", "B", "B", "B", "B", "B", "N", "N", "N", "N", "N", "N", "N", "N", "B", "B", "B", "B", "B", "B", "B", "B", "N", "N", "N", "N", "N", "N", "N", "N", "B", "B", "B", "B", "B", "B", "B", "B", "N", "N", "N", "N", "N", "N", "N", "N", "B", "B", "B", "B", "B", "B", "B", "B", "N", "N", "N", "N", "N", "N", "N", "N", "B", "B", "B", "B", "B", "B", "B", "B", "N", "N", "N", "N", "N", "N", "N", "N", "B", "B", "B", "B", "B", "B", "B", "B", "N", "N", "N", "N", "B", "N", "Hf", "Hf", "Hf", "Hf", "Hf", "Cu", "Cu", "Cu", "Cu", "Cu", "Hf", "Hf", "Hf", "Hf", "Hf", "Hf", "Hf", "Hf", "Hf", "Hf", "Cu", "Cu", "Cu", "Cu", "Cu", "Hf", "Hf", "Hf", "Hf", "Hf", "Hf", "Hf", "Hf", "Hf", "Hf"], "cartesian_positions_angstrom": [[0.989, 8.103, -11.616], [-3.269, 6.004, -11.389], [0.1, 4.828, -11.4], [2.916, 3.944, -11.313], [-0.698, 1.837, -11.081], [-1.88, 3.97, -9.82], [1.723, 6.216, -9.738], [-1.348, 6.9, -9.634], [0.03, 9.786, -9.652], [1.08, 3.004, -9.281], [0.112, 7.729, -8.598], [-0.996, 1.781, -8.567], [-2.362, 2.467, -8.481], [-1.303, 5.156, -8.177], [1.299, 4.992, -8.15], [-3.822, 5.138, -8.131], [3.893, 5.38, -8.082], [-0.007, 5.09, -7.332], [-2.56, 5.146, -7.309], [2.564, 5.112, -7.275], [-5.06, 5.147, -7.204], [-0.014, 7.678, -7.192], [0.228, 2.494, -7.15], [2.273, 2.537, -7.214], [-2.522, 2.547, -7.078], [-0.0, 6.398, -6.37], [2.568, 3.833, -6.352], [-0.02, 3.819, -6.338], [-2.562, 3.823, -6.332], [-2.568, 6.393, -6.326], [-0.01, 8.938, -6.339], [2.543, 6.391, -6.291], [0.042, 1.267, -6.252], [-1.291, 6.401, -5.445], [-1.268, 3.832, -5.423], [3.82, 3.82, -5.434], [1.276, 3.845, -5.437], [1.26, 6.388, -5.414], [-3.835, 3.834, -5.41], [-1.258, 1.267, -5.395], [-3.81, 6.377, -5.383], [-1.278, 5.115, -4.529], [-1.272, 7.668, -4.517], [1.268, 5.111, -4.522], [-1.275, 2.551, -4.514], [3.824, 5.099, -4.512], [1.28, 7.667, -4.518], [1.284, 2.563, -4.505], [-3.83, 5.099, -4.497], [5.106, 5.105, -3.608], [0.003, 2.559, -3.61], [-2.55, 2.556, -3.61], [-2.551, 5.106, -3.612], [2.557, 2.558, -3.615], [2.547, 5.109, -3.613], [-0.005, 5.112, -3.619], [0.005, 7.664, -3.616], [0.0, 1.278, -2.71], [0.0, 3.832, -2.71], [-2.555, 3.832, -2.71], [-2.555, 6.387, -2.71], [2.555, 3.832, -2.71], [2.555, 6.387, -2.71], [0.0, 6.387, -2.71], [0.0, 8.942, -2.71], [-3.832, 3.832, -1.807], [1.278, 1.278, -1.807], [3.832, 6.387, -1.807], [-1.278, 3.832, -1.807], [-1.278, 6.387, -1.807], [3.832, 3.832, -1.807], [1.278, 3.832, -1.807], [1.278, 6.387, -1.807], [-3.832, 5.11, -0.903], [1.278, 2.555, -0.903], [-1.278, 2.555, -0.903], [-1.278, 5.11, -0.903], [-1.278, 7.665, -0.903], [3.832, 5.11, -0.903], [1.278, 5.11, -0.903], [1.278, 7.665, -0.903], [-2.555, 2.555, 0.0], [-2.555, 5.11, 0.0], [5.11, 5.11, 0.0], [0.0, 2.555, 0.0], [0.0, 5.11, 0.0], [0.0, 7.665, 0.0], [2.555, 2.555, 0.0], [2.555, 5.11, 0.0], [-2.555, 3.832, 0.903], [-2.555, 6.387, 0.903], [0.0, 1.278, 0.903], [0.0, 3.832, 0.903], [0.0, 6.387, 0.903], [0.0, 8.942, 0.903], [2.555, 3.832, 0.903], [2.555, 6.387, 0.903], [3.832, 6.387, 1.807], [-1.278, 3.832, 1.807], [-3.832, 3.832, 1.807], [1.278, 1.278, 1.807], [1.278, 3.832, 1.807], [1.278, 6.387, 1.807], [-1.278, 6.387, 1.807], [3.832, 3.832, 1.807], [-1.278, 2.555, 2.71], [-1.278, 5.11, 2.71], [-3.832, 5.11, 2.71], [1.278, 2.555, 2.71], [1.278, 5.11, 2.71], [1.278, 7.665, 2.71], [-1.278, 7.665, 2.71], [3.832, 5.11, 2.71], [5.113, 5.115, 3.614], [-0.002, 2.554, 3.618], [2.554, 7.667, 3.613], [-2.558, 5.108, 3.611], [2.55, 2.557, 3.607], [2.552, 5.113, 3.612], [0.002, 5.103, 3.611], [0.009, 7.664, 3.608], [2.55, 3.839, 4.502], [0.009, 8.952, 4.506], [0.017, 6.38, 4.506], [-2.553, 6.384, 4.505], [-0.005, 3.826, 4.524], [-2.557, 3.827, 4.522], [2.556, 6.395, 4.519], [-0.004, 1.277, 4.529], [-1.27, 8.961, 5.383], [-1.259, 6.404, 5.374], [1.269, 3.821, 5.423], [-1.288, 3.822, 5.423], [1.293, 6.38, 5.43], [1.273, 1.284, 5.419], [-3.828, 3.842, 5.427], [3.819, 6.382, 5.445], [-1.265, 7.69, 6.232], [-1.269, 5.096, 6.294], [1.282, 2.534, 6.316], [1.269, 7.658, 6.342], [3.82, 5.103, 6.325], [1.291, 5.119, 6.339], [-1.294, 2.56, 6.372], [-3.806, 5.103, 6.377], [2.572, 4.85, 7.205], [2.525, 7.704, 7.183], [2.593, 2.64, 7.124], [-2.506, 5.382, 7.106], [-0.069, 7.694, 7.215], [0.018, 5.089, 7.246], [5.058, 5.09, 7.315], [0.032, 2.556, 7.332], [-0.333, 6.386, 8.115], [0.131, 3.844, 8.129], [-0.126, 8.922, 8.14], [-0.016, 1.25, 8.169], [-1.921, 6.458, 8.327], [2.428, 7.872, 8.57], [2.426, 3.704, 9.287], [-3.73, 5.837, 9.69], [0.562, 7.764, 9.679], [-1.592, 1.46, 9.625], [-0.664, 4.767, 9.751], [1.483, 5.535, 11.187], [-1.731, 6.98, 11.336], [0.522, 2.729, 11.305], [4.417, 4.597, 11.387], [-2.71, 3.809, 11.496], [-1.666, 1.678, 12.959], [2.422, 3.725, 13.039], [-3.71, 5.78, 12.99], [0.391, 7.774, 12.991], [-0.63, 4.759, 12.998], [-2.677, 3.716, 15.027], [1.407, 5.764, 15.082], [0.367, 2.697, 15.047], [4.484, 4.733, 15.027], [-1.664, 6.783, 15.057], [-3.735, 5.747, 16.742], [0.409, 7.826, 16.773], [-0.627, 4.691, 16.783], [-1.631, 1.665, 16.761], [2.42, 3.731, 16.732], [-2.692, 3.68, 18.465], [1.435, 5.734, 18.484], [0.386, 2.689, 18.496], [4.495, 4.748, 18.484], [-1.657, 6.78, 18.403], [-3.638, 5.762, 20.509], [0.38, 7.775, 20.506], [-0.666, 4.758, 20.485], [-1.649, 1.642, 20.571], [2.467, 3.677, 20.516]]}}], "notes_on_the_results": {"notes": ["the relaxation of cell 1 stopped before it had settled, so those values aren't a fully relaxed interface's", "the search could add or remove atoms at the chemical potentials given, as if from a reservoir, and the interface energy includes what that gained; had the two crystals been their only source, with pure elements left over, the same cells would give 2.59 J/m², or less if those elements reacted in turn"]}, "run_times": ["structure search with the learned potential PET-MAD (194 atoms): 1,224 s on 16 vCPUs (AMD EPYC).", "r²SCAN relaxation in our DFT code (194 atoms): 835 s on 16 vCPUs (Intel Xeon).", "r²SCAN single point in our DFT code (194 atoms): 2,085 s on 16 vCPUs (Intel Xeon)."]}